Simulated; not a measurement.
{"formula": "Ag2SnSe3", "space_group": "Imm2", "property": "point defect", "of": {"defect": "Sn on Se's site", "site": ["Se", "2b", 0, 0.5, 0.2707]}, "method": {"name": "r²SCAN+rVV10 supercell at one k-point, searched from several starting structures in PBEsol, corrected for its size, and set against HSE06's band edges", "program": "VASP 6.6.1, with our DFT code for the band edges and the permittivity, and pydefect 0.10.1 for the correction", "known_error": "This sort of defect wasn't checked systematically, but donors' levels deeper than 0.1 eV were 0.4 eV from measured ones on average, and anion vacancies' 0.6 eV; formation energies were 0.5 eV off for Schottky and Frenkel pairs, nearly all in halides, and a like calculation of neutral oxygen vacancies was 0.8 eV off; those tests had no host whose gap r²SCAN closes."}, "notes": ["The values leave out spin–orbit coupling.", "The remaining notes are on the crystal's structure and ground state.", "r²SCAN+rVV10 puts Cu's and Ag's filled d levels too high, so such a compound's gap is typically 0.6 to 1.1 eV too narrow, and can close."], "caution": "Some of these results are doubtful; see the notes after them.", "values": {"host_band_gap_eV": 0.11, "stable_charges": [0], "transition_levels": [], "formation_energy_with_fermi_level_at_valence_band_top_eV": {"+1": 2.23, "0": 1.84, "-1": 2.45, "-2": 2.93}, "formation_energy_with_fermi_level_in_mid_gap_eV": 1.84, "growth_for_these_energies": {"favours_the_defect": "most", "chemical_potentials_from_elements_at_0_K_eV": {"Sn": -0.95, "Se": -0.19}, "in_equilibrium_with": ["the phases into which the crystal would decompose, in its place", "solid Ag₈SnSe₆ from the Materials Project", "solid AgSnSe₂ from the Materials Project"]}, "opposite_growth": {"chemical_potentials_from_elements_at_0_K_eV": {"Sn": -1.24, "Se": -0.05}, "in_equilibrium_with": ["the phases into which the crystal would decompose, in its place", "solid AgSe₂ (structure by analogy)"], "adds_to_formation_energy_eV": 0.43}}, "structure": {"cell": {"a": 4.216, "b": 12.638, "c": 6.156}, "sites": [["Ag", "4d", 0, 0.3357, 0], ["Sn", "2a", 0, 0, 0.0338], ["Se", "2b", 0, 0.5, 0.2707], ["Se", "4d", 0, 0.1679, 0.2512]], "relaxed_in": "r²SCAN+rVV10", "starting_structure": "a calculated one from the Open Quantum Materials Database"}, "ground_state": {"method": "r²SCAN+rVV10", "program": "our DFT code", "energy_above_hull_meV_per_atom": 34, "magnetic_order": "none"}, "notes_on_the_results": {"notes": ["Charges from +2 to −2 were calculated, in a supercell of 48 atoms whose images lie 10.4 Å apart. There, at one mean-value k-point, away from Γ, VASP relaxed 14 defect structures with PBEsol, and then, with r²SCAN+rVV10, the best at each charge that the defect held. A relaxation stops, often at its first step in the second functional, once it is predicted to gain under 4 meV more in the first or 8 meV in the second, and that gain is counted. One that runs out of steps may have up to 50 meV left. The size correction (after Kumagai and Oba) uses a static permittivity of 10.0 to 13.0 by axis, from our DFT code's perturbation theory with r²SCAN. That functional gives this crystal next to no gap, so the permittivity is a rough one, from a coarse k-mesh that avoids the points of high symmetry, and with the response to a field in HSE06. Of two sites it is on the one that is lowest at a charge of −2, by 1.03 eV in PBEsol. Its other charges were started only there, and on another site its levels may differ.", "Aligned by the mean electrostatic potential, HSE06's valence-band top lies 0.35 eV below r²SCAN+rVV10's, and its conduction-band bottom 0.19 eV below r²SCAN+rVV10's, whose bands overlap by 0.05 eV with the supercell's settings. Since its bands meet or nearly do, r²SCAN+rVV10's edges needn't be the same states as HSE06's, so whatever rests on them is rough. Unless it is said below, a deep level stays put while those edges move, so its depth changes by that edge's shift.", "The defect is neutral at every Fermi level, with no level in the gap. No positive state was found to be stable in the gap (though the crossing (+1/0) lies only 0.39 eV inside the valence band). No negative state was found to be stable in the gap (though the crossing (0/−1) lies only 0.50 eV inside the conduction band).", "At a charge of 0, it has 2 Ag at 2.78 Å and 2 Sn at 2.95 Å, where Se had 2 Ag at 2.66 Å and 2 Sn at 2.66 Å, and lies 0.8 Å off the site.", "These energies put the crystal 34 meV per atom above its competing phases of other formulas, so it is taken as level with them, which narrows the chemical potentials' range or fixes them.", "With the Fermi level at the valence-band top, the formation energy is 2.85 eV at a charge of +2. By these runs that charge is never stable, and in a larger cell the defect may not keep it.", "At a charge of +1, where it isn't stable, the last carriers may be the band's own, which only so small a cell holds near the defect. Only the nearest neighbours are listed, so longer bonds may be left out.", "The remaining notes are on the crystal's structure and ground state.", "Another structure of this formula, one built by analogy in space group Cc, lies 16 meV per atom below the crystal."]}, "run_times": {"this_property": ["Our DFT code, r²SCAN single point, 2 runs (6 atoms): 8 s (72 k-points) and 24 s (540 k-points) on 4 vCPUs (AMD EPYC).", "Our DFT code, r²SCAN single point with band energies, 2 runs (6 atoms, 320 k-points): 13 s (bands at 210 k-points) and 27 s (bands at 711 k-points) on 16 vCPUs (AMD EPYC).", "Our DFT code, r²SCAN single point with band energies, 3 runs (6 atoms): from 12 s (135 k-points, bands at 4 k-points) to 23 s (320 k-points, bands at 36 k-points) on 4 vCPUs (AMD EPYC), summing to 56 s.", "Our DFT code, HSE06 single point with band energies, 3 runs (6 atoms, 135 k-points): from 2.1 min (bands at 5 k-points) to 2.4 min (bands at 7 k-points) on 16 vCPUs (AMD EPYC), summing to 6.8 min.", "Our DFT code, HSE06 single point (6 atoms, 135 k-points): 65 s on 16 vCPUs (AMD EPYC).", "Our DFT code, r²SCAN DFPT permittivity and Born charges with their ground state, stopped by an error (6 atoms, 48 k-points): 80 s on 16 vCPUs (AMD EPYC).", "Our DFT code, HSE06 DFPT permittivity and Born charges with their ground state (6 atoms, 48 k-points): 24 min on 16 vCPUs (AMD EPYC).", "Our DFT code, r²SCAN DFPT Γ-point phonons with their ground state (6 atoms, 48 k-points): 8.5 min on 4 vCPUs (AMD EPYC).", "pydefect, finite-size charge corrections, 14 runs: 2 to 3 s each on 4 vCPUs, summing to 33 s.", "Its runs, timed or not, include those on the perfect crystal, and any on an element, but not those behind its hull of competing phases."]}}